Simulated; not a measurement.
{"formula": "V2RhPd", "space_group": "P4/mmm", "property": "magnetic moments under pressure", "method": {"name": "r²SCAN, from cells of slightly less and more volume with the shape and atoms relaxed, at 0 K", "program": "dft", "known_error": "In our tests of r²SCAN on three strongly magnetic metals, the net moment's fall with pressure was within 12% of the measured one in two of them, but three times too small in YFe₂, and in 29 crystals whose d ln m/d ln V was 1 or more, another meta-GGA found no magnetic order in half, and typically differed by a factor of two in the rest."}, "notes": ["The remaining notes are on the crystal's structure and ground state.", "r²SCAN can give a metal moments that are too large, or that the real one lacks, and can choose the wrong order."], "values": {"log_moment_slope_with_log_volume": 5.26, "hydrostatic_bulk_modulus_GPa": 192}, "structure": {"cell": {"a": 2.714, "c": 7.518}, "sites": [["V", "2g", 0, 0, 0.2403], ["Rh", "1c", 0.5, 0.5, 0], ["Pd", "1d", 0.5, 0.5, 0.5]], "relaxed_in": "r²SCAN", "starting_structure": "a calculated one from the Alexandria database"}, "ground_state": {"method": "r²SCAN", "program": "dft", "energy_above_hull_meV_per_atom": 52, "magnetic_order": "antiferromagnetic"}, "notes_on_the_results": {"notes": ["With 2% less and more volume (steps of 0.02 in ln V), and the shape and atoms relaxed, in the same magnetic order, the pressure changes by +4.04 and −3.64 GPa, which is a bulk modulus of 192 GPa. Each 1% of volume changes a by 0.38% and c by 0.25%.", "The integral of the spin density's size, which is 0.56 μB per atom, changes by −10.81% when squeezed and by +10.25% when stretched, so d ln m/d ln V is 5.26."]}, "run_times": {"this_property": ["r²SCAN relaxation in a fixed cell, 5 runs (8 atoms, 810 k-points, spin-polarised): from 11 s (1 step) to 22 s (3 steps) on 16 vCPUs, summing to 78 s."]}}